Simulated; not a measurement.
{"formula": "Y6SbTe3S2", "space_group": "C2/m", "property": "plasma frequency and Fermi velocity", "method": {"name": "r²SCAN+rVV10", "program": "The DFT code and BoltzTraP2 26.3.1", "known_error": "In our tests on 28 metals, its plasma frequencies missed the measured ones by 13% in the median and were mostly too high, most of all in the magnets Fe and FeSn, at 1.7 and 2.6 times the measured."}, "notes": ["BoltzTraP2 interpolated the bands from 1459 irreducible k-points. The sums over the Fermi surface are at 300 K, without spin–orbit coupling. The plasma frequency is Drude's, unscreened. All electrons are taken to have one mean free path λ, which isn't calculated. Correlations that make electrons heavier are left out."], "structure": {"cell": {"a": 7.221, "b": 12.477, "c": 7.407, "beta": 109.02}, "sites": [["Y", "4i", 0.284, 0, 0.7888], ["Y", "8j", 0.2503, 0.3235, 0.7838], ["Sb", "2a", 0, 0, 0], ["Te", "2d", 0, 0.5, 0.5], ["Te", "4h", 0, 0.1602, 0.5], ["S", "4g", 0, 0.3319, 0]], "relaxed_in": "r²SCAN+rVV10", "starting_structure": "a calculated one from the Alexandria database"}, "values": {"plasma_frequency_eV": 3.02, "rms_fermi_velocity_1e5_m_per_s": 4.73, "resistivity_times_mean_free_path_1e-16_ohm_m2": 27.0, "lowest_plasma_frequency_eV": 1.99, "highest_plasma_frequency_eV": 3.5, "resistivity_times_mean_free_path_along_best_axis_1e-16_ohm_m2": 21.3, "resistivity_times_mean_free_path_along_worst_axis_1e-16_ohm_m2": 55.8}, "ground_state": {"method": "r²SCAN+rVV10", "program": "dft", "energy_above_hull_meV_per_atom": 53, "magnetic_order": "none"}, "notes_on_the_results": {"notes": ["The plasma frequency is 3.50 eV at 4° from a, 3.35 along b and 1.99 at 4° from the normal to the ab plane, with a root mean square of 3.02. On their own k-mesh, these sums have 0.41 states per eV and atom at the Fermi level.", "The resistivity times λ is 21.3 × 10⁻¹⁶ Ω m² at 4° from a, 21.7 along b and 55.8 at 4° from the normal to the ab plane, with a harmonic mean of 27.0."]}, "run_times": {"this_property": ["r²SCAN+rVV10 single point with band energies, 7 runs (12 atoms, 160 k-points): from 14 s (bands at 77 k-points) to 69 s (bands at 1,459 k-points) on 16 vCPUs (AMD EPYC), summing to 3.6 min.", "BoltzTraP2, band interpolation and Boltzmann transport, 4 runs (12 atoms, 5 bands): from 2 s (77 irreducible k-points) to 9 s (1,459 irreducible k-points) on 4 vCPUs (Intel Xeon), summing to 17 s.", "Together these used 59 vCPU-minutes."]}}